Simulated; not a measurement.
{"formula": "Li4SeO5", "space_group": "C2/c", "property": "dielectric response", "method": {"name": "r²SCAN perturbation theory, at 0 K", "program": "dft", "known_error": "In our tests against measurements, in r²SCAN, electronic permittivities of main-group and closed-shell compounds were typically 4% too high (65 crystals), and static ones under 20 were 4% off (85, mostly measured at room temperature)."}, "notes": ["The indices and the reflectance, at normal incidence, hold well below the gap and above the vibrations, and the polarisability is by Clausius and Mossotti's relation. A single permittivity is a mean over directions, and the single index and the reflectance follow from the mean electronic permittivity. The principal indices are listed lowest first, and the birefringence is their spread.", "Tensors have x along a and y in the plane of a and b, and a Born tensor is that of the atom at its site's listed position, with a row for each direction of the field. An element's sites are numbered in the structure's order.", "The listed frequencies are harmonic, at Γ and transverse, with each degenerate set given once. Stability away from Γ wasn't calculated.", "The remaining notes are on the crystal's structure and ground state.", "The gap in r²SCAN is typically 20 to 30% too narrow, by our tests."], "caution": "The crystal's structure or ground state is in some doubt; see the notes after the results.", "values": {"static_permittivity": 8.15, "electronic_permittivity": 2.85, "ionic_permittivity": 5.3, "refractive_index": 1.69, "principal_refractive_indices": [1.662, 1.67, 1.732], "birefringence": 0.07, "reflectance_below_the_gap": 0.066, "electronic_polarisability_Å3_per_formula_unit": 8.75, "static_permittivity_tensor": [[11.8, 0, -2.44], [0, 5.82, 0], [-2.44, 0, 6.87]], "electronic_permittivity_tensor": [[2.97, 0, -0.07], [0, 2.76, 0], [-0.07, 0, 2.82]], "born_charges_e": [{"site": "Li1", "mean": 1.12, "tensor": [[1.11, -0.02, -0.17], [-0.13, 1.15, -0.13], [-0.19, 0.15, 1.09]]}, {"site": "Li2", "mean": 1.0, "tensor": [[1.12, -0.18, 0.11], [-0.27, 0.9, 0.07], [0.13, 0.14, 0.98]]}, {"site": "Se", "mean": 3.78, "tensor": [[4.53, 0, -0.46], [0, 3.2, 0], [-0.47, 0, 3.61]]}, {"site": "O1", "mean": -1.59, "tensor": [[-1.44, 0, 0.11], [0, -2.1, 0], [0.16, 0, -1.22]]}, {"site": "O2", "mean": -1.58, "tensor": [[-1.54, 0.25, -0.16], [0.2, -1.37, 0.32], [-0.16, 0.41, -1.82]]}, {"site": "O3", "mean": -1.63, "tensor": [[-2.23, 0.02, 0.39], [0.04, -1.22, 0.06], [0.38, -0.01, -1.44]]}], "infrared_active_frequencies_cm-1": [186, 214, 229, 242, 262, 310, 330, 346, 356, 381, 386, 422, 427, 437, 470, 495, 511, 516, 533, 546, 555, 575, 590, 628, 731, 738, 762], "permittivity_that_each_adds": [0.0, 0.04, 1.77, 0.0, 0.03, 0.0, 0.01, 0.11, 0.2, 0.42, 0.04, 0.72, 0.1, 0.32, 0.17, 0.56, 0.14, 0.16, 0.09, 0.01, 0.02, 0.02, 0.0, 0.11, 0.14, 0.08, 0.04], "other_optical_frequencies_cm-1": [122, 127, 173, 251, 254, 261, 282, 289, 305, 309, 351, 364, 394, 406, 408, 410, 468, 476, 498, 509, 541, 545, 550, 562, 592, 603, 660, 725, 750, 796], "highest_polar_longitudinal_frequency_cm-1": 830}, "structure": {"cell": {"a": 8.692, "b": 5.725, "c": 7.797, "beta": 98.22}, "sites": [["Li", "8f", 0.1063, 0.1717, 0.4432], ["Li", "8f", 0.1984, 0.3354, 0.1464], ["Se", "4e", 0, 0.6714, 0.25], ["O", "4e", 0, 0.3711, 0.25], ["O", "8f", 0.0889, 0.1785, 0.9265], ["O", "8f", 0.178, 0.3288, 0.6596]], "relaxed_in": "r²SCAN", "starting_structure": "a calculated one from the Materials Project"}, "ground_state": {"method": "r²SCAN", "program": "dft", "energy_above_hull_meV_per_atom": 0, "magnetic_order": "none"}, "notes_on_the_results": {"notes": ["Of the 5.30 that the ions add to the mean permittivity, 1.77 comes from the vibration at 229 cm⁻¹ (kinetic energy 88% Li), 0.72 from that at 422 cm⁻¹ (65% Li and 27% O) and 0.56 from that at 495 cm⁻¹ (68% Li and 31% O). The polar vibrations' mean frequency, weighted by what each adds and taken over inverse squares, is 319 cm⁻¹.", "The lowest optical vibration's kinetic energy is 50% Se and 44% O, and the highest one's 74% O and 23% Se.", "The structure's symmetry forbids piezoelectricity.", "The remaining notes are on the crystal's structure and ground state.", "Learned potentials relaxed some other structures of this formula and put them higher, and DFT didn't calculate them, so one may still be lower."]}, "run_times": {"this_property": ["r²SCAN DFPT Γ-point phonons, permittivity and Born charges with their ground state (20 atoms, 48 k-points, further k-points of its own for the field's response): 25 s on 16 vCPUs (AMD EPYC)."]}}